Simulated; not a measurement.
{"formula": "Cs2NaAlAs2", "space_group": "Ibam", "property": "orbital make-up of the electronic states", "method": {"name": "r²SCAN+rVV10, with Löwdin's projections of the states", "program": "our DFT code", "known_error": "In our tests on 61 crystals, our DFT code and VASP agreed within 0.05 eV on a centre and 1 point on a share nine times in ten, but another choice of orbitals often changes a share by 10 to 60% of itself, and typically moves a centre by 0.1 eV, or by 0.3 for an early metal's d and 0.7 for a metal's p."}, "notes": ["Our DFT code projects the states on free atoms' orbitals, made orthogonal by Löwdin's method, and our own script averages over energy, so counts and shares are approximate.", "A shell's centre is the mean energy of the middle 80% of its filled states, over all its element's atoms, and its marks are the means around their 10% and 90% points. Its count includes its share of the bonds, so a formally empty shell has one too.", "Energies are from the valence-band top, and states are counted down to −17 eV. A shell may have gaps between its marks, so its centre is a mean and needn't be a level. Weight in a distant band can pull a mark far out, and the centre too.", "The shares of the highest filled and the lowest empty state are means over any states that are degenerate with them. Those within 0.3 eV can differ, since a flatter band nearby can outweigh that state.", "The empty d shell of Cs isn't projected on, so the other atoms' shares take in part of that weight.", "These states are calculated without spin–orbit coupling, which would split Cs 5p.", "The remaining notes are on the crystal's structure and ground state.", "The gap in r²SCAN+rVV10 is typically 20 to 30% too narrow, by our tests."], "caution": "Some of these results are doubtful; see the notes after them.", "structure": {"cell": {"a": 6.856, "b": 16.257, "c": 6.558}, "sites": [["Cs", "8j", 0.2264, 0.176, 0], ["Na", "4a", 0, 0, 0.25], ["Al", "4b", 0.5, 0, 0.25], ["As", "8j", 0.2002, 0.4161, 0]], "relaxed_in": "r²SCAN+rVV10", "starting_structure": "a calculated one, made by putting other elements into a structure from the Materials Project or the Crystallography Open Database and relaxing it with the learned potential PET-OMat"}, "values": {"filled_shells": {"Cs 5p": {"electrons_per_atom": 5.9, "centre_eV": -9.53, "lower_mark_eV": -10.2, "upper_mark_eV": -9.0}, "Al 3p": {"electrons_per_atom": 1.9, "centre_eV": null, "lower_mark_eV": null, "upper_mark_eV": -1.1}, "As 4s": {"electrons_per_atom": 1.6, "centre_eV": -9.59, "lower_mark_eV": -10.9, "upper_mark_eV": -6.0}, "As 4p": {"electrons_per_atom": 4.4, "centre_eV": -1.36, "lower_mark_eV": -3.7, "upper_mark_eV": -0.2}}, "shares_within_0.3_eV_of_the_valence_band_top_percent": {"As 4p": 92, "Al 3p": 1, "the rest": 7}, "shares_within_0.3_eV_of_the_conduction_band_bottom_percent": {"As 4p": 4, "Al 3p": 2, "As 4s": 1, "the rest": 93}, "shares_of_the_highest_filled_state_percent": {"As 4p": 95, "the rest": 5}, "shares_of_the_lowest_empty_state_percent": {"As 4p": 1, "the rest": 99}}, "ground_state": {"method": "r²SCAN+rVV10", "program": "our DFT code", "energy_above_hull_meV_per_atom": 0, "magnetic_order": "none"}, "notes_on_the_results": {"notes": ["Part of Al 3p lies far down, among the s bands, which pull its lower mark down to −10.3 eV, and can pull its centre too, which comes out at −4.38 eV, so neither is given as a value.", "The highest energy at which Cs 5p holds most of the states is −8.80 eV, and the next band begins 4.35 eV above that.", "The rest of the states lies in shells that aren't named, such as most elements' outer s, or in no orbital, as between the atoms. At the conduction-band bottom it is so large that the named shells are a poor description. Most metals' empty p shells aren't projected on, so their neighbours' counts and shares take in part of that weight."]}, "run_times": {"this_property": ["Our DFT code, r²SCAN+rVV10 single point with density of states (12 atoms, 4×4×4 k-mesh, 9×9×9 k-mesh for the density of states): 27 s on 16 vCPUs (Intel Xeon)."]}}